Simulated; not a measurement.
{"formula": "Pt3Ga", "space_group": "Pm-3m", "property": "electric field gradients and quadrupole couplings", "method": {"name": "r²SCAN", "program": "dft", "known_error": "These runs use's own PAW data, which differ from the ground state's."}, "notes": ["The gradients are for atoms at rest. Vzz is the tensor's principal value of largest size.", "Spin–orbit coupling is left out, which can move the gradients at and beside Pt. In our tests it moved some heavy elements' by next to nothing, and Bi's in Bi₂Se₃ by over half.", "We haven't compared a gradient at Pt with measurement, so the known error doesn't cover it.", "The remaining notes are on the crystal's structure and ground state.", "A real form can lie above another if it is made at high pressure or temperature. DFT can also misrank two forms, as r²SCAN puts rutile above anatase, and hcp Co above bcc."], "structure": {"cell": {"a": 3.908}, "sites": [["Pt", "3c", 0, 0.5, 0.5], ["Ga", "1a", 0, 0, 0]], "relaxed_in": "r²SCAN", "starting_structure": "a calculated one from the Materials Project"}, "values": {"sites": {"Pt": {"Vzz_1e21_V_per_m2": -13.6, "asymmetry": 0.0, "Vzz_axis": "along ⟨100⟩"}, "Ga": {"Vzz_1e21_V_per_m2": 0.0}}}, "ground_state": {"method": "r²SCAN", "program": "dft", "energy_above_hull_meV_per_atom": 21, "magnetic_order": "none"}, "notes_on_the_results": {"notes": ["Among the atoms of Pt, Vzz lies along 3 different directions.", "By Löwdin's projections in the DFT code, Pt's d orbitals hold 8.94 electrons, and dxy + dx²−y² − (dxz + dyz)/2 − dz² is +0.06, with z along the axis of Vzz. These counts move charge from anions to cations, so they compare only between sites with like neighbours, and to about 0.03 electron. A positive imbalance makes Vzz more positive, but uneven p orbitals, which aren't counted, often outweigh it.", "The gradient at Pt is what is left of large parts that cancel.", "The remaining notes are on the crystal's structure and ground state.", "The crystal lies 21 meV per atom above another structure of this formula, a measured one (COD 1523390) in space group P4/mbm."]}, "run_times": {"this_property": ["r²SCAN single point with electric field gradients (4 atoms, 16,000 k-points): 35 s on 4 vCPUs (Intel Xeon).", "r²SCAN single point with electric field gradients on a coarser k-mesh as a check (4 atoms, 6,912 k-points): 12 s on 4 vCPUs (Intel Xeon).", "r²SCAN single point (4 atoms, 3,456 k-points): 9 s on 4 vCPUs (AMD EPYC).", "Together these used 3.7 vCPU-minutes."]}}